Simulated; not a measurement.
{"formula": "Na2SnF6", "space_group": "P4_2/mnm", "property": "Bader charges", "method": {"name": "r²SCAN, with Bader's analysis of the density", "program": "our DFT code", "known_error": "In our tests on over 100 crystals, our DFT code's and VASP's mean charges of an element differed by 0.01 e in the median, and by about 0.3 e at most, in perchlorates, where our DFT code's match a calculation with all the electrons."}, "notes": ["A Bader charge is not an oxidation state: in a salt it's usually smaller, and in an alloy it also counts how the atoms share the space.", "Our own script averages the atoms' charges, and gives any maximum of the density on a bond between two like atoms of a non-metal or metalloid to those atoms.", "The values leave out spin–orbit coupling.", "The remaining notes are on the crystal's structure and ground state.", "The gap of a halide in r²SCAN is typically 25 to 35% too narrow, by our tests."], "structure": {"cell": {"a": 5.043, "c": 10.069}, "sites": [["Na", "4e", 0, 0, 0.3363], ["Sn", "2a", 0, 0, 0], ["F", "4f", 0.2772, 0.2772, 0], ["F", "8j", 0.3135, 0.3135, 0.3549]], "relaxed_in": "r²SCAN", "starting_structure": "a calculated one from the Materials Project"}, "values": {"mean_charges_e": {"Na": 0.91, "Sn": 2.84, "F": -0.78}, "mean_basin_volumes_Å3": {"Na": 8.2, "Sn": 9.3, "F": 17.0}}, "ground_state": {"method": "r²SCAN", "program": "our DFT code", "energy_above_hull_meV_per_atom": 0, "magnetic_order": "none"}, "run_times": {"this_property": ["Our DFT code, r²SCAN single point with Bader charges (18 atoms, 144 k-points): 15 s on 4 vCPUs (AMD EPYC)."]}}